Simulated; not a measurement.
{"step": "Al(CH3)2Cl* → Al(CH3)2* + Cl*", "covered_by": "N*, 16 in the cell, or 10.9 a nm²", "face": "θ-CuAl₂(001)", "about": "Part of a network of reactions for the thermal atomic layer deposition of CuAl2 on itself. The slab was cut from the crystal at rev-vdW-DF2's lattice (a = 6.044, c = 4.870 Å), and is 7.1 Å thick, with its lowest 55% of atoms held and Al outermost. In rev-vdW-DF2 it had the lowest surface energy of 29 endings of 9 low-index faces that aren't polar, each in its smallest cell, at chemical potentials midway between those of the film's equilibria with its two neighbouring solids. In rev-vdW-DF2's tests of this slab with Cl, CO and an adatom, a finer k-mesh than the energies' moved an energy of adsorption by up to 0.07 eV (5.8%), a wider cell (where the site was the same) by 0.02 eV (1.8%), and more held layers by 0.10 eV (8.0%), where the percentages are of those energies' mean size. The film is taken to be this form of the crystal, though it may grow in another, or be amorphous.", "method": "Plane-wave PAW DFT in our DFT code. rev-vdW-DF2 made the structures and vibrations, from starts that learned potentials proposed, and r²SCAN+rVV10, optB88-vdW and RPBE are single points on those structures. optB88-vdW is close kin to rev-vdW-DF2, so their agreement shows little. RPBE has no dispersion, so it binds large fragments too weakly, to the slab and to each other. A star marks what is adsorbed. Energies are electronic, with no zero-point energy unless they say so. PET-MAD ran with D3 dispersion. The slab is Al64Cu24, with its lowest 48 atoms held, in a cell of 1.46 nm² by 25 Å, with a dipole correction. Its k-mesh is 3×3 for structures and 3×3 for energies, which are extrapolated from a Gaussian smearing of 0.2 eV. Each energy had a search for lower electronic states. rev-vdW-DF2's also tested for a magnet, and the other methods have spin only where it found one. In a bond or a structure the slab's atoms are marked (s) and the layer's (l), and z is from the slab's highest atom under the layer alone. Atoms count as bonded within 1.22 times the sum of their covalent radii plus 0.1 Å, and hollows of different stacking aren't told apart. Wavenumbers are with the slab held still, so by the reduced mass the stretch of a bond to one of its atoms is too low, by up to about half where that atom is much the lighter. The layer is held still too, so the stretch of a heavy atom's bond to one of its light atoms can be several times too low. The layer's copies are spectators, and whatever the equation names is added to them. Every structure has that same count, which stay whole on the slab but are arranged anew, and its energy is taken against the layer alone, as its own search arranged it, which needn't be the lowest way. What is added can squeeze the spectators into the rest of a small cell, which can cost more than on a wide face at this coverage. Only a metal atom that is added, bare or in a complex, may bond to spectators, and not if one of its ligands is their like. Any other bond to one counts as another species, and so as another step. Whether such a layer would form, or last at a process's temperature, isn't tested here. Each reactant and product is at its lowest found, in a cell of its own with the whole layer. But Al(CH3)2Cl* was sought by landing the free molecule, so a lower form may lie behind a barrier. A path may pass through such a form, and the values still count from the given one.", "the_layer_alone_in_rev-vdW-DF2": {"copies_by_their_bonds": {"N to 3 Al and 1 Cu": 8, "N to 3 Al": 8}, "it_rebuilds_the_face": "It moves atoms of the slab by up to about 1.4 Å."}, "search": "The learned potential PET-MAD began 18 scans and 40 guesses with the bonds half made, tried tops in 80 further arrangements of the spectators, and refined the lowest. DFT tried 2 of its lowest paths, and a lower one may exist. Moves between sites, of the spectators too, are taken to be faster than the step.", "known_errors": ["Against 15 barriers of small molecules on Ru, Rh, Ir and NiAl, derived from measurements (three are those of functionals that match molecular beams, one of them RPBE), the mean absolute error was 0.41 eV (46% of the mean size) in rev-vdW-DF2, 0.50 (55%) in r²SCAN+rVV10, 0.35 (39%) in optB88-vdW and 0.16 (18%) in RPBE. On average rev-vdW-DF2 put the 7 from the gas 0.56 eV (77%) too low, the 5 splittings on the surface 0.29 eV (31%) too low and the 3 recombinations 0.28 eV (22%) too high. In rev-vdW-DF2, 29 differences between them of over 0.2 eV (0.87 on average) were 58% off, and 86% had the right sign. So rev-vdW-DF2 missed our pass mark (0.2 eV and 25%, with differences under 50% off and 85% right in sign). RPBE met it. Trends between faces are barely tested. No measured case had a halogen, a precursor or a large ligand, or was on Mo or a silicide.", "In all 26 whole reactions that were checked against tabulated enthalpies (of metal halides, carbonyls and RuO₄), all four methods put the way from the gaseous precursor to the film too far uphill, by a mean 1.6 to 1.9 eV a molecule (47% to 57% of the mean size). Their spread doesn't show this error, and how it's shared among the steps is unknown.", "That check is of clean faces. Among spectators only two values were checked, water's binding among O on Ru and CO's barrier to burning among O on Rh (with 0.44 of a layer, against the measured 0.5), and the mean absolute error was 0.18 eV (20% of the mean size) in rev-vdW-DF2, 0.33 (37%) in r²SCAN+rVV10, 0.18 (21%) in optB88-vdW and 0.27 (30%) in RPBE. These are too few for a pass.", "A lower arrangement may exist. A fragment that is no step's reactant has seldom had such a start.", "Of 161 random states and tops on covered faces, a search twice as long from another seed found one lower by over 0.1 eV for 29 (18%), by 1.12 eV at most, and only a higher one for 25. It found one for 1 of the 2 that had none.", "In 14 random cases with no spin in the narrower cells, VASP's r²SCAN+rVV10 gave the saddles' heights over their two ends within 0.008 eV of this program's on average (1.0% of their mean size), and 0.04 eV at worst."], "outcome": "The top is a saddle that was converged on DFT's forces, with a negative curvature along its mode. DFT relaxations from its two sides gave the structures before and after it. Those could stop at 0.05 eV/Å, so either may be a shelf and no true minimum.", "top_above_the_reactants_eV": {"covered": {"rev-vdW-DF2": 0.88, "r²SCAN+rVV10": 0.99, "optB88-vdW": 0.87, "RPBE": 0.85, "range": "0.14 eV, 16% of their mean size (0.12 eV without RPBE)"}, "clean": {"rev-vdW-DF2": 0.41, "r²SCAN+rVV10": 0.51, "optB88-vdW": 0.42, "RPBE": 0.37}}, "top_above_the_free_molecule_eV": {"covered": {"rev-vdW-DF2": -1.31, "r²SCAN+rVV10": -1.48, "optB88-vdW": -1.45, "RPBE": -0.45, "range": "1.03 eV, 88% of their mean size (0.17 eV without RPBE)", "signs": "agree"}, "clean": {"rev-vdW-DF2": -0.92, "r²SCAN+rVV10": -0.94, "optB88-vdW": -0.97, "RPBE": -0.2}}, "top_above_the_products_eV": {"covered": {"rev-vdW-DF2": 0.14, "r²SCAN+rVV10": 0.18, "optB88-vdW": 0.12, "RPBE": 0.05, "range": "0.13 eV, 106% of their mean size (0.06 eV without RPBE)"}, "clean": {"rev-vdW-DF2": 0.07, "r²SCAN+rVV10": 0.18, "optB88-vdW": 0.03, "RPBE": 0.04}}, "reaction_energy_eV": {"covered": {"rev-vdW-DF2": 0.74, "r²SCAN+rVV10": 0.82, "optB88-vdW": 0.75, "RPBE": 0.8, "range": "0.08 eV, 10% of their mean size (0.08 eV without RPBE)", "signs": "agree"}, "clean": {"rev-vdW-DF2": 0.34, "r²SCAN+rVV10": 0.33, "optB88-vdW": 0.38, "RPBE": 0.33}}, "rise_of_the_top_from_the_clean_face_eV": {"rev-vdW-DF2": -0.39, "r²SCAN+rVV10": -0.54, "optB88-vdW": -0.48, "RPBE": -0.25, "range": "0.29 eV, 70% of their mean size (0.15 eV without RPBE)", "signs": "agree"}, "rates": {"about": "By transition-state theory, at kT/h over the highest in free energy of the top and the two sides, with no tunnelling, diffusion or count of equivalent paths. Where two fragments meet, a constant is per site, and is to be multiplied by both coverages. The adsorbate's atoms vibrate harmonically on a rigid slab, with imaginary modes and those under 50 cm⁻¹ raised to that, which understates the entropy of what is loosely bound. They leave out the layer's own vibrations and the entropy of its arrangements.", "°C": [200, 300, 400], "forward": {"rev-vdW-DF2_zero_point_change_to_the_top_eV": -0.02, "rev-vdW-DF2_prefactor_over_the_top_at_300_°C_per_s": "2.4e+13", "log10_rate_constant_per_s": {"rev-vdW-DF2": [4.2, 5.8, 7.0], "r²SCAN+rVV10": [3.0, 4.8, 6.1], "optB88-vdW": [4.3, 5.9, 7.0], "RPBE": [4.1, 5.7, 6.8], "range": [1.3, 1.1, 0.9], "range_without_RPBE": [1.3, 1.1, 0.9]}}, "backward": {"rev-vdW-DF2_zero_point_change_to_the_top_eV": -0.02, "rev-vdW-DF2_prefactor_over_the_top_at_300_°C_per_s": "5.0e+13", "log10_rate_constant_per_s": {"rev-vdW-DF2": [12.4, 12.6, 12.8], "r²SCAN+rVV10": [12.0, 12.3, 12.6], "optB88-vdW": [12.6, 12.8, 13.0], "RPBE": [13.0, 13.1, 13.1], "range": [1.0, 0.8, 0.5], "range_without_RPBE": [0.6, 0.5, 0.4]}}, "from_the_gas": {"about": "Of an ideal gas that is trapped at every collision, and then either leaves or takes this step, on 15 sites a nm². It assumes a free way to where the path begins, which may be a ready hole in the layer, so the real chance may be orders of magnitude lower.", "collisions_per_site_and_s_at_10_Pa": [8400.0, 7600.0, 7000.0], "log10_chance_per_collision_if_the_way_in_is_free": {"rev-vdW-DF2": [0.0, 0.0, 0.0], "r²SCAN+rVV10": [0.0, 0.0, 0.0], "optB88-vdW": [0.0, 0.0, 0.0], "RPBE": [-1.0, -1.6, -2.1], "range": [1.0, 1.6, 2.1], "range_without_RPBE": [0.0, 0.0, 0.0]}}}, "in_rev-vdW-DF2": {"apart": {"Al(CH3)2Cl*": "Al to 3 Al; Cl to 1 Al; Al to a spectator's N", "Al(CH3)2*": "Al to 3 Al; Al to a spectator's N (×2)", "Cl*": "Cl to 2 Al"}, "along_the_path": {"before": {"eV_against_the_top_on_the_structures_mesh": -0.81, "parting_Al1–Cl10_Å": 2.32, "bonded": "Al to 3 Al; Cl to 1 Al; Al to a spectator's N"}, "top": {"eV_against_the_top_on_the_structures_mesh": 0.0, "parting_Al1–Cl10_Å": 3.3, "bonded": "Al to 2 Al; Cl to 1 Al; Al to a spectator's N"}, "after": {"eV_against_the_top_on_the_structures_mesh": -0.03, "parting_Al1–Cl10_Å": 4.2, "bonded": "Al to 3 Al; Cl to 1 Al; Al to a spectator's N"}}, "at_the_top": {"bonds_to_the_slab_Å": {"Al1–Al(s)": [3.0, 3.17], "Cl10–Al(s)": [2.27]}, "own_bonds_Å": {"Al1–C2": 1.96, "Al1–C6": 1.96}, "bader_charge_e": -0.03, "bader_charges_e": {"Al1": 2.27, "C2": -0.75, "C6": -0.74, "Cl10": -0.83}, "work_function_eV": {"the_layer_alone": 3.91, "with_it": 4.21}, "wavenumbers_cm-1": "43i 45 48 66 73 86 95 156 171 179 249 309 574 582 600 667 695 717 1180 1192 1388 1392 1398 1399 2920 2927 2985 2995 3015 3018", "to_the_nearest_spectators_Å": ["Al1–N(l) 1.91", "H8–N(l) 2.84", "H4–N(l) 2.88"], "structure_Å": "Al1 0.00 0.00 2.26; C2 -0.40 1.68 3.18; H3 0.42 2.41 3.12; H4 -1.30 2.18 2.81; H5 -0.56 1.47 4.25; C6 0.61 -1.62 3.18; H7 1.47 -1.38 3.83; H8 0.91 -2.43 2.51; H9 -0.20 -2.00 3.83; Cl10 -3.13 -1.04 2.43; Al(s) -1.15 -1.01 -0.32; Al(s) 0.24 2.12 -0.07; Al(s) -4.10 -0.85 0.38; N(l) 0.32 0.13 0.39; N(l) 1.80 -2.88 -0.16; N(l) -1.23 3.22 0.12"}}, "notes": ["Al(CH3)2Cl* is bound differently on the clean face (Al to 2 Al; Cl to 1 Al), so the two faces' values are of unlike states.", "The two faces' tops are bound in unlike ways, so their difference includes a change of path."], "doubts": ["The barrier to getting through the layer from the gas has no estimate here, and may be what limits this step.", "Some of these results are doubtful; see the notes after them."], "notes_on_the_results": {"doubts": ["Al(CH3)2Cl*, with the layer, moves an atom of the slab by about 1.8 Å, so it doesn't simply lie on the face as that was cut.", "Al(CH3)2*, with the layer, moves an atom of the slab by about 1.46 Å, so it doesn't simply lie on the face as that was cut.", "Cl*, with the layer, moves an atom of the slab by about 1.7 Å, so it doesn't simply lie on the face as that was cut.", "The top, with the layer, moves an atom of the slab by about 1.49 Å, so it doesn't simply lie on the face as that was cut."]}, "run_times": ["a search for a fragment's layers with the learned potential PET-MAD (112 atoms): 2,345 s on 16 vCPUs (AMD EPYC).", "anneals by molecular dynamics, and relaxations with a learned potential, and not DFT (104 atoms): 102 s on one shared H100.", "relaxations with a learned potential, and not DFT (104 atoms): 1 s on one shared H100.", "rev-vdW-DF2 relaxation of a slab in our DFT code, 4 runs (104 atoms): 72 to 139 s each on 16 vCPUs (AMD EPYC, Intel Xeon).", "rev-vdW-DF2 single point on a slab in our DFT code, with a search for lower electronic states, 4 runs (104 to 114 atoms): 68 to 499 s each on 16 vCPUs (AMD EPYC, Intel Xeon).", "a search for a fragment's poses with the learned potential PET-MAD (98 atoms): 1,244 s on 16 vCPUs (AMD EPYC).", "a search for a step's saddles with the learned potential PET-MAD, 2 runs (98 to 114 atoms): 1,515 to 1,602 s each on 16 vCPUs (AMD EPYC).", "a search for a fragment's poses among spectators with the learned potential PET-MAD (114 atoms): 782 s on 16 vCPUs (AMD EPYC).", "rev-vdW-DF2 search for a saddle and its ends in our DFT code, with the learned potential PET-MAD choosing the steps (114 atoms): 2,200 s on 16 vCPUs (Intel Xeon).", "r²SCAN+rVV10 single point on a slab in our DFT code, with a search for lower electronic states, 2 runs (104 to 114 atoms): 188 to 220 s each on 16 vCPUs (AMD EPYC).", "optB88-vdW single point on a slab in our DFT code, with a search for lower electronic states, 2 runs (104 to 114 atoms): 48 to 71 s each on 16 vCPUs (AMD EPYC, Intel Xeon).", "RPBE single point on a slab in our DFT code, with a search for lower electronic states, 2 runs (104 to 114 atoms): 44 to 46 s each on 16 vCPUs (AMD EPYC).", "rev-vdW-DF2 force constants of an adsorbate by finite differences in our DFT code, 2 runs (114 atoms): 768 to 1,627 s each on 16 vCPUs (AMD EPYC, Intel Xeon)."]}